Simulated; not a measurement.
{"material": "amorphous SiO₂/largely crystalline HfO₂ with an oxide layer of 50% Hg and 50% Ta", "family": "dipole layers between amorphous silica and largely crystalline hafnia", "design": {"dopant": "Hg", "codopant": "Ta", "share": 50}, "added_cations_1e14_per_cm2": {"Hg": 3.63, "Ta": 3.63}, "method": "Learned potentials made this structure. NEP89 quenched the two films, and PET-MAD relaxed them, and then, with every mass set to 25 u, melted the middle of the stack at 5000 K, held it at 3200 K for 4.5 ps, cooled it to 1400 K in 9 ps and then to 100 K, and relaxed it. r²SCAN at 500 eV (PAW, Γ point, dipole correction) then relaxed it for up to 12 steps, towards 0.12 eV/Å. Atoms tagged 0 stayed where the potentials put them, and those tagged 2 moved as one body. The undoped stacks' and crystalline oxides' values were calculated beforehand in the DFT code, with the same PAW files. A threshold shift is the vacuum step of a blank, which is the same stack with a layer of HfO₂, less this stack's.", "check_against_measurements": "This method missed its check: for six elements, differences between mean shifts were 0.32 V off, where 0.25 was allowed and predicting no change gives 0.44. That supports a large change's direction, and not its size. The other quantities are unchecked. No measured shift was compared for Hg.", "limits": "There is no silicon channel, gate metal or fixed charge, and the layer was put at the interface by hand. The potentials have no explicit long-range electrostatics. PET-MAD's energies favour large dipoles more than r²SCAN's do, so it probably exaggerates differences between layers. The slab's free faces can set its gap. The melt's height is fixed by an assumed volume for each oxide, which the added thickness mostly repeats.", "note": "This is one small glass. Its step scatters from glass to glass by 0.6 to 1.2 V, depending on the layer, so only the mean of many is a prediction. A state's shares are as the DFT code divides it among the atoms, and another division would give other shares.", "zero_of_the_shifts": "The blank only adds HfO₂ to HfO₂, which should shift nothing, yet its vacuum step lies 0.26 ± 0.05 V from that of the stack with no layer, for an unknown cause. So the zero of these shifts is unsure by about that much, and those from the blank were mostly more negative than the measured ones.", "r2SCAN": {"vacuum_step_hafnia_less_silica_eV": -0.551, "slab_gap_eV": 0.489, "highest_filled_state_shares": {"O": 0.93, "Si": 0.0, "Hf": 0.03, "Hg": 0.04, "Ta": 0.0}, "lowest_empty_state_shares": {"O": 0.57, "Si": 0.01, "Hf": 0.01, "Hg": 0.4, "Ta": 0.02}, "threshold_shift_V": -0.504, "largest_force_left_eV_per_angstrom": 0.113, "dopants": {"Hg": {"effective_coordination_number": 2.85, "oxygen_bond_angstrom": 2.384, "share_of_its_oxygens_on_Si": 0.25, "share_of_its_oxygens_on_Hf": 0.5}, "Ta": {"effective_coordination_number": 4.55, "oxygen_bond_angstrom": 1.912, "share_of_its_oxygens_on_Si": 0.12, "share_of_its_oxygens_on_Hf": 0.62}}, "Si_O_Si_bridges": 46, "oxygens_on_one_Si": 4, "O_O_bonds": 1}, "structure_from_the_learned_potentials": {"cell_angstrom": [10.5, 10.5, 30.0], "elements": "O Si O O O Si Si Si Si O O Si O O Si O O Si O O O Si O O O O O Si Si Si O O O O O Si O Si O Si O O O Si Si O O O Si Si O O Si O Si O O O O O O Si O O Si O O O O O O Si Hf O O Hf O Hf O Hf O O Hf O Hf O O O O O Hf Hf Hf O O Hf O O O Hf O Hf O Hf O O O O Hf Hf Hf Hf O Hf O O O Hf O O O O O Hf O Hf O O O O Hf O O O O Hf O O O O O Hf O O Hg O Hg O Hg O O O O Ta O O Hg O O O Ta O Ta Ta O O", "tags": "0001011010000111101011011110001101000101110000011001111010000110010101112222112111222211111122212211222211112211122221122121221111122111212222111111111111111111111111", "positions_angstrom": [[9.705, 2.914, 5.558], [5.353, 4.503, 6.969], [2.316, 9.972, 6.083], [6.159, 3.773, 10.87], [0.91, 6.389, 7.899], [9.274, 6.132, 12.497], [5.997, 0.225, 11.705], [0.956, 6.766, 6.299], [1.641, 7.122, 11.916], [6.154, 0.969, 8.164], [7.594, 1.298, 5.996], [10.492, 2.656, 8.708], [0.578, 3.699, 7.613], [7.693, 8.816, 10.076], [4.928, 2.74, 11.115], [1.511, 7.254, 10.299], [1.755, 10.156, 10.689], [9.18, 1.547, 6.335], [5.153, 10.115, 10.429], [6.654, 5.392, 6.59], [1.219, 3.47, 11.924], [2.083, 9.988, 12.269], [1.204, 1.643, 9.086], [0.764, 10.336, 13.181], [8.57, 6.38, 13.956], [5.439, 1.679, 12.2], [9.364, 4.515, 12.351], [7.882, 5.614, 7.595], [3.874, 9.891, 6.619], [2.011, 6.292, 9.084], [0.206, 6.891, 12.612], [6.301, 6.36, 10.137], [5.508, 2.968, 6.452], [2.514, 5.793, 12.223], [10.183, 0.298, 5.985], [0.75, 9.684, 6.548], [4.953, 0.424, 5.917], [7.67, 7.229, 9.898], [9.308, 1.839, 7.933], [2.41, 4.42, 11.369], [9.756, 0.09, 9.96], [3.728, 3.606, 11.725], [0.666, 5.363, 5.476], [6.073, 1.426, 6.599], [3.725, 6.947, 6.782], [9.153, 5.271, 6.75], [5.13, 4.514, 8.59], [2.207, 4.826, 9.798], [10.12, 3.267, 11.677], [10.303, 4.247, 6.292], [4.221, 5.457, 6.324], [9.894, 3.272, 10.077], [0.801, 0.116, 9.485], [9.001, 9.714, 12.229], [6.306, 4.797, 9.661], [3.804, 10.355, 8.183], [9.713, 1.862, 12.372], [2.442, 7.147, 5.846], [4.506, 8.368, 6.544], [0.769, 9.697, 8.181], [0.193, 8.203, 6.082], [8.472, 10.055, 10.734], [7.38, 0.706, 10.945], [7.91, 7.113, 8.245], [4.909, 0.551, 9.133], [2.395, 8.412, 12.514], [7.689, 4.542, 8.816], [4.423, 1.981, 9.774], [3.37, 6.848, 8.378], [3.181, 0.502, 12.83], [8.645, 6.664, 11.085], [9.753, 0.388, 13.035], [0.939, 6.596, 24.085], [0.931, 2.594, 22.517], [0.939, 5.119, 22.701], [4.437, 1.342, 24.098], [6.18, 8.973, 20.8], [2.694, 10.342, 19.304], [2.688, 5.445, 24.517], [0.899, 2.489, 20.38], [2.397, 7.322, 16.559], [9.176, 0.348, 17.382], [6.186, 4.005, 22.991], [6.189, 0.193, 24.524], [0.935, 1.338, 24.097], [7.935, 10.372, 22.703], [5.975, 3.951, 16.749], [0.866, 1.066, 18.787], [2.77, 8.989, 20.865], [0.938, 9.112, 19.035], [6.406, 5.357, 18.204], [4.304, 2.578, 20.475], [7.937, 6.594, 24.088], [4.434, 7.842, 22.51], [0.937, 10.374, 22.696], [9.711, 5.156, 18.912], [2.686, 2.635, 24.472], [7.932, 2.595, 22.512], [3.194, 1.271, 17.782], [9.573, 10.382, 19.393], [6.189, 7.885, 24.465], [7.936, 1.343, 24.096], [4.438, 10.37, 22.709], [2.687, 4.003, 22.996], [9.765, 3.896, 20.749], [2.532, 6.035, 16.598], [2.528, 1.291, 20.684], [1.226, 0.18, 16.28], [6.187, 9.257, 22.993], [9.686, 9.259, 22.982], [6.177, 10.232, 18.939], [2.892, 5.181, 18.654], [4.529, 6.307, 18.377], [4.438, 6.59, 24.093], [2.681, 7.888, 24.463], [9.679, 2.639, 24.474], [7.933, 7.845, 22.503], [1.042, 7.558, 20.323], [2.593, 3.838, 20.652], [9.688, 5.45, 24.515], [4.436, 5.118, 22.702], [9.574, 5.242, 16.678], [9.687, 7.89, 24.453], [4.559, 7.616, 20.23], [4.434, 2.591, 22.512], [2.686, 9.256, 22.988], [2.866, 6.501, 20.349], [0.702, 3.498, 18.485], [1.027, 6.109, 18.786], [4.38, 9.044, 18.737], [7.952, 7.635, 20.288], [9.688, 0.195, 24.513], [6.187, 5.443, 24.516], [9.615, 9.027, 20.889], [9.722, 6.535, 20.478], [8.005, 2.703, 20.413], [2.682, 0.193, 24.516], [6.27, 6.429, 20.173], [7.936, 5.122, 22.7], [0.939, 7.844, 22.499], [6.184, 2.636, 24.467], [9.685, 4.007, 22.997], [6.17, 3.401, 20.949], [0.921, 2.654, 15.499], [5.146, 0.161, 14.559], [2.906, 3.602, 17.094], [2.23, 1.892, 14.097], [9.568, 8.215, 16.06], [4.337, 8.455, 16.0], [4.817, 0.785, 19.931], [4.366, 2.041, 15.243], [7.932, 9.067, 18.858], [7.902, 3.98, 18.861], [1.545, 2.234, 17.208], [9.744, 1.371, 20.727], [4.628, 3.714, 18.849], [4.901, 6.132, 14.081], [6.134, 9.729, 12.939], [6.853, 6.439, 16.396], [8.202, 6.484, 18.485], [8.615, 6.55, 15.885], [9.189, 0.411, 14.545], [4.789, 2.546, 17.005], [10.022, 10.076, 16.021], [7.637, 0.976, 19.576], [5.871, 1.047, 17.404]]}, "structure_after_r2SCAN": {"cell_angstrom": [10.5, 10.5, 30.0], "elements": "O Si O O O Si Si Si Si O O Si O O Si O O Si O O O Si O O O O O Si Si Si O O O O O Si O Si O Si O O O Si Si O O O Si Si O O Si O Si O O O O O O Si O O Si O O O O O O Si Hf O O Hf O Hf O Hf O O Hf O Hf O O O O O Hf Hf Hf O O Hf O O O Hf O Hf O Hf O O O O Hf Hf Hf Hf O Hf O O O Hf O O O O O Hf O Hf O O O O Hf O O O O Hf O O O O O Hf O O Hg O Hg O Hg O O O O Ta O O Hg O O O Ta O Ta Ta O O", "tags": "0001011010000111101011011110001101000101110000011001111010000110010101112222112111222211111122212211222211112211122221122121221111122111212222111111111111111111111111", "positions_angstrom": [[9.705, 2.914, 5.558], [5.353, 4.503, 6.969], [2.316, 9.972, 6.083], [6.158, 3.768, 10.863], [0.91, 6.389, 7.899], [9.297, 6.161, 12.477], [5.984, 0.226, 11.706], [0.956, 6.766, 6.299], [1.691, 7.142, 11.908], [6.154, 0.969, 8.164], [7.594, 1.298, 5.996], [10.492, 2.656, 8.708], [0.578, 3.699, 7.613], [7.676, 8.822, 10.09], [4.923, 2.744, 11.101], [1.543, 7.272, 10.291], [1.704, 10.16, 10.713], [9.18, 1.547, 6.335], [5.149, 10.112, 10.43], [6.654, 5.392, 6.59], [1.211, 3.549, 11.921], [2.054, 10.009, 12.29], [1.204, 1.643, 9.086], [0.736, 10.319, 13.223], [8.6, 6.49, 13.91], [5.432, 1.686, 12.186], [9.341, 4.536, 12.341], [7.882, 5.614, 7.595], [3.874, 9.891, 6.619], [2.011, 6.292, 9.084], [0.253, 6.867, 12.571], [6.314, 6.36, 10.14], [5.508, 2.968, 6.452], [2.597, 5.831, 12.198], [10.183, 0.298, 5.985], [0.75, 9.684, 6.548], [4.953, 0.424, 5.917], [7.677, 7.236, 9.896], [9.308, 1.839, 7.933], [2.43, 4.454, 11.366], [9.73, 0.093, 9.934], [3.725, 3.602, 11.712], [0.666, 5.363, 5.476], [6.073, 1.426, 6.599], [3.725, 6.947, 6.782], [9.153, 5.271, 6.75], [5.13, 4.514, 8.59], [2.211, 4.83, 9.79], [10.124, 3.311, 11.662], [10.303, 4.247, 6.292], [4.221, 5.457, 6.324], [9.903, 3.309, 10.059], [0.783, 0.118, 9.487], [8.996, 9.74, 12.234], [6.309, 4.798, 9.661], [3.804, 10.355, 8.183], [9.756, 1.877, 12.312], [2.442, 7.147, 5.846], [4.506, 8.368, 6.544], [0.769, 9.697, 8.181], [0.193, 8.203, 6.082], [8.466, 10.06, 10.738], [7.369, 0.706, 10.962], [7.91, 7.113, 8.245], [4.909, 0.551, 9.133], [2.406, 8.443, 12.527], [7.689, 4.542, 8.816], [4.417, 1.977, 9.768], [3.37, 6.848, 8.378], [3.135, 0.567, 12.8], [8.684, 6.677, 11.05], [9.746, 0.427, 13.031], [1.092, 6.822, 24.0], [1.084, 2.82, 22.432], [1.092, 5.345, 22.616], [4.59, 1.568, 24.012], [6.323, 9.198, 20.709], [2.834, 10.562, 19.23], [2.842, 5.671, 24.432], [1.049, 2.712, 20.3], [2.402, 7.617, 16.718], [9.326, 0.547, 17.3], [6.339, 4.231, 22.906], [6.342, 0.42, 24.438], [1.088, 1.565, 24.012], [8.088, 10.598, 22.618], [6.111, 4.139, 16.621], [1.012, 1.281, 18.712], [2.923, 9.207, 20.774], [1.078, 9.328, 18.95], [6.53, 5.541, 18.138], [4.455, 2.796, 20.397], [8.09, 6.821, 24.002], [4.587, 8.069, 22.424], [1.09, 10.6, 22.61], [9.837, 5.368, 18.833], [2.839, 2.862, 24.386], [8.085, 2.821, 22.426], [3.323, 1.488, 17.712], [9.718, 10.606, 19.321], [6.342, 8.111, 24.38], [8.089, 1.57, 24.01], [4.591, 10.596, 22.623], [2.84, 4.23, 22.91], [9.913, 4.119, 20.659], [2.538, 6.304, 16.521], [2.675, 1.514, 20.605], [1.347, 0.417, 16.196], [6.34, 9.483, 22.908], [9.839, 9.486, 22.896], [6.334, 10.452, 18.889], [3.004, 5.406, 18.567], [4.661, 6.496, 18.292], [4.591, 6.816, 24.007], [2.834, 8.114, 24.377], [9.832, 2.866, 24.388], [8.086, 8.071, 22.417], [1.171, 7.779, 20.248], [2.746, 4.062, 20.518], [9.841, 5.676, 24.43], [4.589, 5.345, 22.617], [9.684, 5.433, 16.611], [9.84, 8.116, 24.367], [4.694, 7.83, 20.163], [4.587, 2.817, 22.427], [2.839, 9.482, 22.902], [3.005, 6.727, 20.261], [0.821, 3.706, 18.385], [1.154, 6.306, 18.739], [4.534, 9.257, 18.644], [8.091, 7.853, 20.209], [9.841, 0.422, 24.428], [6.34, 5.67, 24.43], [9.769, 9.242, 20.798], [9.844, 6.756, 20.391], [8.152, 2.926, 20.344], [2.835, 0.419, 24.431], [6.406, 6.649, 20.091], [8.089, 5.348, 22.615], [1.092, 8.07, 22.414], [6.337, 2.862, 24.381], [9.838, 4.233, 22.911], [6.316, 3.632, 20.856], [1.03, 2.896, 15.425], [5.185, 0.383, 14.504], [3.048, 3.814, 16.997], [2.232, 1.976, 14.052], [9.66, 8.395, 15.999], [4.368, 8.64, 16.15], [4.964, 1.003, 19.861], [4.427, 2.191, 15.19], [8.079, 9.286, 18.781], [8.038, 4.19, 18.784], [1.673, 2.443, 17.127], [9.893, 1.592, 20.646], [4.81, 3.886, 18.734], [4.484, 6.007, 14.892], [6.082, 9.769, 12.98], [6.933, 6.629, 16.339], [8.323, 6.697, 18.389], [8.707, 6.732, 15.84], [9.182, 0.556, 14.529], [4.93, 2.742, 16.951], [10.155, 10.246, 15.952], [7.784, 1.205, 19.494], [6.0, 1.229, 17.306]]}, "run_times": ["melt and quench of 2 cells with the learned potential PET-MAD, 64 runs (166 atoms): 2,967 to 5,848 s each on 4 vCPUs (AMD EPYC, Intel Xeon).", "r²SCAN relaxation, 120 runs (166 atoms): 178 to 1,209 s each on 16 vCPUs (AMD EPYC, Intel Xeon).", "HSE06 single point, 3 runs (166 atoms): 631 to 930 s each on 16 vCPUs (AMD EPYC, Intel Xeon)."]}